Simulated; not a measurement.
{"formula": "CaMgIr4", "space_group": "F-43m", "property": "magnetic ground state among collinear orders", "method": {"name": "r²SCAN", "program": "dft", "known_error": "On metals with no moment on V to Ni or in an f shell in our tests, it told rightly whether a magnet has a net moment or is an antiferromagnet in 4 of 7, gave moments to 7 of 18 that have no magnetic order, and made weak magnets' moments several times too large. Its competing phases and elements may have used any of our builds. Put on one zero, their energies agreed within 0.13 meV per atom in nine of ten, but about one magnetic run in fifty ended in another state."}, "notes": ["The moments are spins alone, and a site's is that within a sphere whose radius is about 0.4 of its atom's shortest bond.", "The values with spin–orbit coupling rest on a further run, with no atom moved and the spins started along c. All the others leave it out."], "caution": "Some of these results are doubtful; see the notes after them.", "structure": {"cell": {"a": 7.427}, "sites": [["Ca", "4a", 0, 0, 0], ["Mg", "4c", 0.25, 0.25, 0.25], ["Ir", "16e", 0.6248, 0.6248, 0.6248]], "relaxed_in": "r²SCAN", "starting_structure": "a calculated one from the Alexandria database"}, "values": {"magnetic_order": "ferromagnetic", "kind_of_order_is_decided_in_this_method": true, "net_moment_μB_per_formula_unit": 0.91, "magnetisation_T": 0.1, "site_moments_μB": {"Ir": 0.24}, "spin_polarisation_at_fermi_level_percent": -3, "with_spin_orbit": {"sizes_of_spin_moments_μB": {"Ir": 0.13}, "net_spin_moment_μB_per_formula_unit": 0.5}, "without_it_on_the_same_k_points": {"sizes_of_spin_moments_μB": {"Ir": 0.23}, "net_spin_moment_μB_per_formula_unit": 0.86}, "list_of_orders": [{"order": "parallel spins", "energy_meV_per_magnetic_atom": 0}, {"order": "no moments", "energy_meV_per_magnetic_atom": 5.5}]}, "ground_state": {"method": "r²SCAN", "program": "dft", "energy_above_hull_meV_per_atom": 71}, "notes_on_the_results": {"notes": ["By their coarse meshes of k-points, the list's energies can be several meV off.", "The polarisation is averaged over about 0.1 eV, and is negative since it favours the minority spin.", "DFT often gives a metal weak moments that the real one lacks, so this one's may not be real.", "This is the lowest state found from eight collinear starts. The list's distances and energies, per Ir, are from rougher runs with fewer k-points, on the structure relaxed from parallel spins. With the full k-points, and relaxed only where that promised a gain, the best other state lies 6.0 meV per Ir higher.", "Spin–orbit coupling takes the ground state's density of states at the Fermi level from 0.55 to 0.88 per eV per atom. So large a change may come from a sharp peak, and is then unreliable."]}}